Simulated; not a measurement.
{"formula": "MgCoRh2N", "space_group": "P4/mmm", "property": "magnetic ground state among collinear orders", "method": {"name": "r²SCAN", "program": "dft", "known_error": "On metals of V to Ni other than oxides and halides in our tests, it told rightly whether a magnet has a net moment or is an antiferromagnet in 82 of 96, made strong magnets' net moments 14% too large on average, and gave moments to 13 of 22 that have no magnetic order. Its competing phases and elements may have used any of our builds. Put on one zero, their energies agreed within 0.13 meV per atom in nine of ten, but about one magnetic run in fifty ended in another state."}, "notes": ["The moments are spins alone, and a site's is that within a sphere whose radius is about 0.4 of its atom's shortest bond.", "Plain r²SCAN's moments in the antiferromagnetic metals that we tested were about right where the measured ones are large, but 1 to 2 μB too high where those are about 2 μB or less. Plain r²SCAN also gives moments, small or large, to many metals that have no magnetic order."], "caution": "Some of these results are doubtful; see the notes after them.", "values": {"magnetic_order": "antiferromagnetic", "kind_of_order_is_decided_in_this_method": false, "net_moment_μB_per_formula_unit": 0.0, "site_moments_μB": {"Co": [1.51, -1.51], "Rh": [0.25, -0.25, 0.0], "N": [0.04, -0.04]}, "list_of_orders": [{"order": "parallel spins", "energy_meV_per_magnetic_atom": 0}, {"order": "the ground state's order (spins opposed in none of the Co–Co pairs at 3.73 Å and half at 4.08 Å)", "energy_meV_per_magnetic_atom": 1.6}, {"order": "spins opposed in half of the Co–Co pairs at 3.73 Å and none at 4.08 Å", "energy_meV_per_magnetic_atom": 7.9}, {"order": "spins opposed in all of the Co–Co pairs at 3.73 Å and none at 4.08 Å", "energy_meV_per_magnetic_atom": 20}]}, "structure": {"cell": {"a": 4.089, "c": 3.721}, "sites": [["Mg", "1a", 0, 0, 0], ["Co", "1c", 0.5, 0.5, 0], ["Rh", "2e", 0, 0.5, 0.5], ["N", "1d", 0.5, 0.5, 0.5]], "relaxed_in": "r²SCAN", "starting_structure": "a calculated one from the Alexandria database"}, "ground_state": {"method": "r²SCAN", "program": "dft", "energy_above_hull_meV_per_atom": 144}, "notes_on_the_results": {"notes": ["By their coarse meshes of k-points, the list's energies can be several meV off.", "The magnetic order is undecided, since the lowest states are too close to rank with confidence. One of them has a net moment of 1.2 μB per formula unit, and the values are for another. Spins are parallel out to 3.72 Å, and opposed in half of the Co–Co pairs at 4.09 Å and in half at 5.53 Å. The spins form alternating (100) layers, 4.1 Å apart. The pairs that N bridges at over 140° are Co–N–Co at 3.72 Å (180°), all parallel; and Rh–N–Rh at 4.09 Å (180°), all parallel.", "This is the lowest state found from eight collinear starts. The list's distances and energies, per Co, are from rougher runs with fewer k-points, on the structure relaxed from parallel spins. With the two compared states relaxed and with the full k-points, this state lies 1.7 meV per Co below parallel spins. The list leaves out further states, from +34 up.", "In its magnetic order, a distortion strains the crystal by up to 0.3%, which is averaged out in the structure that is given."]}}